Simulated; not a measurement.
{"formula": "C12H9ClN4OS", "space_group": "P-1", "property": "band gap", "method": {"name": "HSE06, without phonons or spin–orbit coupling, but for the values that name the coupling", "program": "dft", "known_error": ""}, "notes": ["HSE06's band edges were sought on its k-mesh, at points where the ground state's bands lie at or near their edges, and where its own levels pointed to a narrower gap. So a place that symmetry doesn't fix is usually taken from those bands, and is only rough.", "Coordinates of k are in the reciprocal axes of the conventional cell."], "structure": {"cell": {"a": 7.088, "b": 7.909, "c": 11.04, "alpha": 80.18, "beta": 74.76, "gamma": 85.35}, "sites": [["C", "2i", 0.0221, 0.2556, 0.096], ["C", "2i", 0.0468, 0.6308, 0.8163], ["C", "2i", 0.069, 0.4029, 0.2722], ["C", "2i", 0.0877, 0.7757, 0.9844], ["C", "2i", 0.1256, 0.6479, 0.3705], ["C", "2i", 0.125, 0.112, 0.6342], ["C", "2i", 0.2338, 0.5544, 0.8095], ["C", "2i", 0.2723, 0.6975, 0.9758], ["C", "2i", 0.3467, 0.5883, 0.8871], ["C", "2i", 0.3512, 0.8938, 0.6049], ["C", "2i", 0.3664, 0.0908, 0.7385], ["C", "2i", 0.4482, 0.9485, 0.6846], ["H", "2i", 0.0586, 0.3504, 0.7406], ["H", "2i", 0.0274, 0.8598, 0.0539], ["H", "2i", 0.0934, 0.8606, 0.4571], ["H", "2i", 0.2958, 0.4729, 0.738], ["H", "2i", 0.3579, 0.7249, 0.0379], ["H", "2i", 0.4039, 0.7816, 0.5593], ["H", "2i", 0.4292, 0.1436, 0.8031], ["H", "2i", 0.4198, 0.1178, 0.2981], ["H", "2i", 0.4941, 0.533, 0.8754], ["O", "2i", 0.1667, 0.2919, 0.3203], ["N", "2i", 0.0405, 0.8046, 0.3955], ["N", "2i", 0.0489, 0.5727, 0.292], ["N", "2i", 0.191, 0.974, 0.5778], ["N", "2i", 0.2038, 0.1715, 0.7152], ["S", "2i", 0.3123, 0.567, 0.43], ["Cl", "2i", 0.2521, 0.1528, 0.0789]], "relaxed_in": "r²SCAN+rVV10", "starting_structure": "a measured one from the Crystallography Open Database"}, "values": {"band_gap_eV": 3.1, "gap_type": "indirect, but nearly direct", "valence_top_at": "near k = (0.25, 0.25, 0.08)", "conduction_bottom_at": "zone-boundary point k = (0.5, 0, 0)", "least_direct_gap_eV": 3.13, "least_direct_gap_at": "zone-boundary point k = (0.5, 0, 0)", "band_gap_with_spin_orbit_eV": 3.1}, "ground_state": {"method": "r²SCAN+rVV10", "program": "dft", "energy_above_hull_meV_per_atom": 260, "band_gap_eV": 2.21, "magnetic_order": "none"}, "notes_on_the_results": {"notes": ["Spin–orbit coupling doesn't change the gap in r²SCAN on this structure, and so is taken not to change HSE06's."]}, "run_times": {"this_property": ["HSE06 single point with band energies (56 atoms, 18 k-points, bands at 10 k-points): 49 s on 32 vCPUs (Intel Xeon).", "r²SCAN single point, 2 runs (56 atoms): 7 s (18 k-points) and 16 s (72 k-points) on 16 vCPUs (AMD EPYC).", "r²SCAN single point with band energies, 3 runs (56 atoms, 18 k-points): from 16 s (bands at 82 k-points) to 23 s (bands at 76 k-points) on 16 vCPUs (AMD EPYC), summing to 58 s.", "r²SCAN+SOC single point with band energies (56 atoms, 18 k-points, with a search for the band edges over many further k-points): 22 s on 16 vCPUs (AMD EPYC).", "Together these used 54 vCPU-minutes.", "Of these, the runs added for a study of the band edges with spin–orbit coupling (methods run: r²SCAN, r²SCAN+SOC) used 27 vCPU-minutes.", "A calculation may also rest on runs that weren't added for it."]}}